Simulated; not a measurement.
{"formula": "AgPbCl3", "space_group": "Cm", "property": "refractive index and optical absorption", "method": {"name": "r²SCAN with spin–orbit coupling, by independent particles, with the shift that would give HSE06's gap without the coupling, and without excitons, local fields or phonons", "program": "dft", "known_error": "In our tests it missed 15 measured gaps of compounds of Tl, Pb or Bi by 0.4 eV on average, mostly too low, and eight refractive indices were 4% too high."}, "notes": ["Each transition is smeared by 0.1 eV, which limits how well an onset is placed.", "If this is a halide perovskite, its gap with the coupling is far too narrow: in our tests by 0.5 eV with germanium, and in static cubic cells by 1.1 to 2.1 with tin and 1.5 with lead.", "The remaining notes are on the crystal's structure and ground state.", "r²SCAN+rVV10 puts Cu's and Ag's filled d levels too high, so such a compound's gap is typically 1 to 2 eV too narrow, and can close.", "With spin–orbit coupling a gap in r²SCAN+rVV10 is usually too narrow, so it needn't be nearer the real one than the gap without."], "caution": "The crystal's structure or ground state is in some doubt; see the notes after the results.", "structure": {"cell": {"a": 12.578, "b": 4.123, "c": 5.687, "beta": 110.53}, "sites": [["Ag", "2a", 0, 0, 0], ["Pb", "2a", 0.317, 0, 0.3645], ["Cl", "2a", 0.3458, 0, 0.8988], ["Cl", "2a", 0.649, 0, 0.1463], ["Cl", "2a", 0.9871, 0, 0.4996]], "relaxed_in": "r²SCAN+rVV10", "starting_structure": "a calculated one from the Alexandria database"}, "values": {"refractive_index_at_long_wavelengths": 2.09, "electronic_permittivity": 4.38, "refractive_index_at_589_nm": 2.2, "refractive_index_at_589_nm_by_polarisation": {"along a": 2.13, "along b": 2.22, "perpendicular to the ab plane": 2.24}, "birefringence_at_long_wavelengths": 0.084, "birefringence_at_589_nm": 0.11, "abbe_number": 13, "onset_of_direct_absorption_at_1_per_μm_eV": 3.19, "onset_above_band_gap_eV": 0.09, "onset_of_direct_absorption_at_10_per_μm_eV": 3.43, "direct_absorption_at_589_nm_per_μm": 0, "efficiency_of_an_ideal_solar_cell_0.5_μm_thick_by_direct_absorption_percent": 2.7}, "ground_state": {"method": "r²SCAN+rVV10", "program": "dft", "energy_above_hull_meV_per_atom": 75, "magnetic_order": "none"}, "notes_on_the_results": {"notes": ["Every transition is moved up by 0.77 eV, which without the coupling would make the least direct gap 4.01 eV, as in HSE06. The coupling narrows r²SCAN's least direct gap by 0.82 eV, to 2.42 eV, which the shift makes 3.19 eV. It narrows r²SCAN's band gap by 0.77 eV, and the same change turns the 3.87 eV in HSE06 into 3.10 eV.", "The polarisations' onsets lie close together: their spread, from where one reaches 1 per μm to where all do, is 0.04 eV.", "Up to 10 eV, the mean ε₂, smoothed by 0.1 eV, has peaks of 2.9 at 4.4 eV, 5.5 at 5.8 eV and 3.6 at 8.3 eV.", "Sunlight (AM1.5G) offers 1.3 mA/cm² above the band gap of 3.10 eV, of which a film 500 nm thick on a mirror, with no reflection at its front, absorbs 1.1 by direct transitions. With only the radiative loss of a perfect absorber with that gap, a film's efficiency would be 2.7%.", "Without the coupling, by the same functional and shift, absorption would reach 1 per μm at 4.01 eV, which is 0.14 eV above its band gap of 3.87 eV; the index at 589 nm would be 2.12; the Abbe number would be 18.7; a film's efficiency would be 0.0%.", "The remaining notes are on the crystal's structure and ground state.", "The crystal's relaxation moved far from the starting structure.", "The crystal's relaxation began in space group P1 with 5 atoms in the primitive cell, and ended within 0.03 Å of the higher symmetry of space group Cm.", "Another structure of this formula, one from Alexandria in space group R3c, lies 24 meV per atom below the crystal."]}, "run_times": {"this_property": ["r²SCAN single point, 2 runs (5 atoms): 8 s (80 k-points) and 21 s (324 k-points) on 4 vCPUs (Intel Xeon).", "r²SCAN single point with band energies, 3 runs (5 atoms, 80 k-points): from 8 s (bands at 15 k-points) to 19 s (bands at 198 k-points) on 4 vCPUs (Intel Xeon), summing to 40 s.", "HSE06 single point with band energies (5 atoms, 45 k-points, bands at 9 k-points): 7 s on 16 vCPUs (AMD EPYC).", "r²SCAN+SOC single point with band energies (5 atoms, 80 k-points, with a search for the band edges over many further k-points): 21 s on 16 vCPUs (Intel Xeon).", "r²SCAN+SOC single point with independent-particle optics (5 atoms, 96 k-points, 2,592-point k-mesh for the optics, 106 bands): 5.5 min on 16 vCPUs (Intel Xeon).", "r²SCAN single point with independent-particle optics (5 atoms, 96 k-points, 2,592-point k-mesh for the optics, 53 bands): 84 s on 16 vCPUs (Intel Xeon).", "r²SCAN single point with independent-particle optics (5 atoms, 128 k-points, 53 bands, k·p interpolation between the k-points): 49 s on 4 vCPUs (Intel Xeon).", "Together these used 2.1 vCPU-hours."]}}